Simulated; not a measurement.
{"formula": "LaPd2Al", "space_group": "P6_3/mmc", "property": "orbital make-up of the electronic states", "method": {"name": "r²SCAN, with Löwdin's projections of the states", "program": "our DFT code", "known_error": "In our tests on 61 crystals, our DFT code and VASP agreed within 0.05 eV on a centre and 1 point on a share nine times in ten, but another choice of orbitals often changes a share by 10 to 60% of itself, and typically moves a centre by 0.1 eV, or by 0.3 for an early metal's d and 0.7 for a metal's p."}, "notes": ["Our DFT code projects the states on free atoms' orbitals, made orthogonal by Löwdin's method, and our own script averages over energy, so counts and shares are approximate.", "A shell's centre is the mean energy of the middle 80% of its filled states, over all its element's atoms, and its marks are the means around their 10% and 90% points. Its count includes its share of the bonds, so a formally empty shell has one too.", "Energies are from the Fermi level, and states are counted down to −12 eV, or −17 for La 5d and Al 3p. A shell may have gaps between its marks, so its centre is a mean and needn't be a level. Weight in a distant band can pull a mark far out, and the centre too.", "Densities of states are of both spins, and are converged to about 5%, except beside narrow peaks and in dips. Those at the Fermi level are averaged over about 0.1 eV, so beside a steep edge they take in its tail.", "The rest of the states lies in shells that aren't named, such as most elements' outer s, or in no orbital, as between the atoms. Most metals' empty p shells aren't projected on, so their neighbours' counts and shares take in part of that weight.", "The d shell of La is wide enough to take in part of the neighbours' states, so its weight in the filled states and at the Fermi level can be too high.", "The f shell of La is empty in the free atom, so its count is mixed in from other states, and its weight in the filled states and at the Fermi level depends much on the projection."], "structure": {"cell": {"a": 4.409, "c": 9.893}, "sites": [["La", "2c", "1/3", "2/3", 0.25], ["Pd", "4f", "1/3", "2/3", 0.5637], ["Al", "2a", 0, 0, 0]], "relaxed_in": "r²SCAN", "starting_structure": "a calculated one from the Alexandria database"}, "values": {"filled_shells": {"La 5d": {"electrons_per_atom": 2.0, "centre_eV": -2.51, "lower_mark_eV": -5.5, "upper_mark_eV": -0.4}, "La 4f": {"electrons_per_atom": 0.2, "centre_eV": -2.35, "lower_mark_eV": -4.6, "upper_mark_eV": -0.3}, "Pd 4d": {"electrons_per_atom": 9.3, "centre_eV": -3.51, "lower_mark_eV": -4.8, "upper_mark_eV": -2.4}, "Al 3p": {"electrons_per_atom": 2.0, "centre_eV": -2.83, "lower_mark_eV": -5.0, "upper_mark_eV": -0.4}}, "states_at_the_fermi_level_per_eV_per_atom": 0.51, "mean_states_per_eV_per_atom_in_ranges_from_the_fermi_level": {"−1.5 to 0 eV": 0.43, "−0.3 to 0 eV": 0.41, "0 to 0.3 eV": 0.62, "0 to 1.5 eV": 0.63}, "shares_at_the_fermi_level_percent": {"Al 3p": 31, "La 5d": 31, "Pd 4d": 15, "La 4f": 4, "the rest": 18}, "states_at_the_fermi_level_per_eV_per_atom_of_its_element": {"La 5d": 0.64, "La 4f": 0.091, "Pd 4d": 0.15, "Al 3p": 0.64}}, "ground_state": {"method": "r²SCAN", "program": "our DFT code", "energy_above_hull_meV_per_atom": 0, "magnetic_order": "none"}, "notes_on_the_results": {"notes": ["Within 1.5 eV of the Fermi level the density of states, per eV and atom and averaged over about 0.1 eV, is highest (1.03) at +0.65 eV. It stays above half of that from +0.03 to +1.03 eV. Within 1.5 eV of the Fermi level it is lowest (0.23) at +1.45 eV."]}, "run_times": {"this_property": ["Our DFT code, r²SCAN single point with density of states (8 atoms, 324 k-points, 2,023-point k-mesh for the density of states): 33 s on 4 vCPUs (AMD EPYC)."]}}